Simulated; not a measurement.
{"formula": "BaGa2As2", "space_group": "P2_1/c", "property": "point defect", "of": {"defect": "Ge on As's site", "site": ["As", "4e", 0.2351, 0.6805, 0.0488]}, "method": {"name": "HSE06 supercell at one k-point, with the atoms held where r²SCAN+rVV10 left them after a search in PBEsol, and corrected for its size", "program": "VASP 6.6.1, with our DFT code for the band gap and the permittivities, and pydefect 0.10.1 for the correction", "known_error": "Only two deep acceptors' levels were checked, which were 0.06 and 0.13 eV deeper than measured."}, "notes": ["Only the nearest neighbours are listed, so longer bonds may be left out.", "The remaining notes are on the crystal's structure and ground state.", "The gap in r²SCAN+rVV10 is typically 20 to 30% too narrow, by our tests."], "caution": "Some of these results are doubtful; see the notes after them.", "values": {"host_band_gap_eV": 1.73, "stable_charges": [0, -1], "transition_levels": [{"charges": "0/-1", "above_valence_band_eV": null, "below_conduction_band_eV": null}]}, "structure": {"cell": {"a": 7.475, "b": 9.888, "c": 7.627, "beta": 115.39}, "sites": [["Ba", "4e", 0.0867, 0.1009, 0.2808], ["Ga", "4e", 0.4378, 0.0137, 0.7593], ["Ga", "4e", 0.4446, 0.7101, 0.8691], ["As", "4e", 0.2351, 0.6805, 0.0488], ["As", "4e", 0.2881, 0.1106, 0.9695]], "relaxed_in": "r²SCAN+rVV10", "starting_structure": "a measured one from the Crystallography Open Database"}, "ground_state": {"method": "r²SCAN+rVV10", "program": "our DFT code", "energy_above_hull_meV_per_atom": 0, "magnetic_order": "none"}, "notes_on_the_results": {"notes": ["Charges from +1 to −1 were calculated, in a supercell of 60 atoms whose images lie 9.9 Å apart. There, at one mean-value k-point, away from Γ, VASP relaxed nine defect structures with PBEsol, and then, with r²SCAN+rVV10, the best at each charge that the defect held. A relaxation stops, often at its first step in the second functional, once it is predicted to gain under 4 meV more in the first or 8 meV in the second, and that gain is counted. One that runs out of steps may have up to 50 meV left. The size correction (after Kumagai and Oba) uses a static permittivity of 18 to 21 by axis. Of two sites it is on the one that is lowest at a charge of −1, by 0.06 eV in PBEsol. Its other charges were started only there, and on another site its levels may differ.", "VASP then ran HSE06 on two of the defect's structures and on the perfect cell, with the atoms held. Those are the states that were stable in r²SCAN or might become so, and the hybrid hasn't tested any other charge. The valence-band top is the perfect cell's highest level, moved by r²SCAN's step from its k-point to the true top, and the gap of 1.7 eV is HSE06's by our DFT code.", "A carrier is widely spread in the hybrid. In so small a cell its exchange with itself and the size correction then make its level too deep, so that isn't settled. In our tests such acceptors came out 0.15 to 0.35 eV deeper than measured.", "As the Fermi level rises through the gap, the defect's charge goes from 0 to −1. (0/−1) isn't settled, and came out 0.38 eV above the valence-band top and 1.35 eV below the conduction-band bottom. No positive state was found to be stable in the gap.", "Counting from the valence-band top, the study from r²SCAN+rVV10's energies, in the same gap, has (0/−1) at 0.24 eV.", "At a charge of −1, it has 3 Ga at 2.48 to 2.52 Å, where As had 3 Ga at 2.50 to 2.54 Å. At a charge of 0, with one unpaired electron, it has 3 Ga at 2.47 to 2.53 Å, where As had 3 Ga at 2.50 to 2.54 Å.", "At a charge of 0 a carrier has a wide orbital, which in so small a cell gains up to 0.09 eV too much by exchange with itself, so it may be bound that much less.", "The remaining notes are on the crystal's structure and ground state.", "Learned potentials relaxed some other structures of this formula and put them higher, and DFT didn't calculate them, so one may still be lower."]}, "run_times": {"this_property": ["Our DFT code, r²SCAN single point, 2 runs (20 atoms): 14 s (3×3×3 k-mesh) and 37 s (90 k-points) on 4 vCPUs.", "Our DFT code, r²SCAN single point with band energies, 4 runs (20 atoms): from 20 s (3×3×3 k-mesh, bands at 26 k-points) to 63 s (3×3×3 k-mesh, bands at 44 k-points) on 4 vCPUs, summing to 2.4 min.", "Our DFT code, r²SCAN single point with band energies, 2 runs (20 atoms, 3×3×3 k-mesh): 9 s (bands at 17 k-points) and 13 s (bands at 44 k-points) on 16 vCPUs (AMD EPYC).", "Our DFT code, HSE06 single point with band energies (20 atoms, 3×3×3 k-mesh, bands at 4 k-points): 3.0 min on 32 vCPUs (AMD EPYC).", "Our DFT code, r²SCAN DFPT Γ-point phonons, permittivity and Born charges with their ground state (20 atoms, 45 k-points, 144-point k-mesh for the density and further k-points of its own for the field's response): 14 s on one H100 GPU.", "pydefect, finite-size charge corrections, 10 runs: 2 to 3 s each on 4 vCPUs (AMD EPYC), summing to 27 s.", "Its runs, timed or not, include those on the perfect crystal, and the semilocal search for the defect's structures."]}}